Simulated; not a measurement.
{"formula": "BaMg9Ga2", "space_group": "I4_1/amd", "property": "plasma frequency and Fermi velocity", "method": {"name": "r²SCAN", "program": "The DFT code and BoltzTraP2 26.3.1", "known_error": "In our tests on 28 metals, its plasma frequencies missed the measured ones by 13% in the median and were mostly too high, most of all in the magnets Fe and FeSn, at 1.7 and 2.6 times the measured."}, "notes": ["BoltzTraP2 interpolated the bands from 1881 irreducible k-points. The sums over the Fermi surface are at 300 K, without spin–orbit coupling. The plasma frequency is Drude's, unscreened. All electrons are taken to have one mean free path λ, which isn't calculated. Correlations that make electrons heavier are left out."], "values": {"plasma_frequency_eV": 2.97, "rms_fermi_velocity_1e5_m_per_s": 4.3, "resistivity_times_mean_free_path_1e-16_ohm_m2": 26.2, "lowest_plasma_frequency_eV": 2.66, "highest_plasma_frequency_eV": 3.51, "resistivity_times_mean_free_path_along_best_axis_1e-16_ohm_m2": 20.2, "resistivity_times_mean_free_path_along_worst_axis_1e-16_ohm_m2": 30.7}, "structure": {"origin_choice": 2, "cell": {"a": 12.061, "c": 7.851}, "sites": [["Ba", "4a", 0, 0.75, 0.125], ["Mg", "4b", 0, 0.25, 0.375], ["Mg", "32i", 0.1238, 0.0499, 0.1882], ["Ga", "8d", 0, 0, 0.5]], "relaxed_in": "r²SCAN", "starting_structure": "a calculated one from the Alexandria database"}, "ground_state": {"method": "r²SCAN", "program": "dft", "energy_above_hull_meV_per_atom": 23, "magnetic_order": "none"}, "notes_on_the_results": {"notes": ["The plasma frequency is 2.66 eV in the ab plane and 3.51 along c, with a root mean square of 2.97. On their own k-mesh, these sums have 0.43 states per eV and atom at the Fermi level.", "The resistivity times λ is 30.7 × 10⁻¹⁶ Ω m² in the ab plane and 20.2 along c, with a harmonic mean of 26.2."]}, "run_times": {"this_property": ["r²SCAN single point with band energies, 12 runs (24 atoms, 96 k-points): from 9 s (bands at 26 k-points) to 2.6 min (bands at 940 k-points) on 16 vCPUs, summing to 15 min.", "BoltzTraP2, band interpolation and Boltzmann transport, 6 runs (24 atoms): from 3 s (7 bands, 26 irreducible k-points) to 31 s (9 bands, 1,881 irreducible k-points) on 4 vCPUs (AMD EPYC), summing to 52 s.", "Together these used 4.1 vCPU-hours."]}}